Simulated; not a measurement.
{"formula": "BaGaGe", "space_group": "P6_3/mmc", "property": "surface energy and work function", "of": {"face": "(1 0 -1 0)", "termination": "half a plane of Ba, with GaGe at 1.25 Å beneath it as cut"}, "method": {"name": "r²SCAN on a slab", "program": "dft", "known_error": "In our r²SCAN tests, work functions were 0.2 eV too low on average and up to 0.7 (37 faces of 16 crystals), and five elements' mean surface energies within 21% of measurement; compounds' are untested."}, "notes": ["Those differ slightly, which adds to the error of any difference between the runs, and can by itself fail a check.", "The surface stress is rough: in our test on one face of a metal, it went from 0.8 to 1.9 N/m with the mesh and the thickness.", "The cut leaves half of one plane on each side, and a face that ends in a whole plane can have very different values.", "The cut breaks 15.7 Ba–Ga (3.44 to 3.74 Å), 11.2 Ba–Ge (3.47 to 3.72 Å), 4.5 Ba–Ba (4.33 Å) and 4.5 Ga–Ge (2.53 Å) bonds per nm², for the two new faces together.", "The slab is bare and stoichiometric. A learned potential (PET-OMat) chose its cut and starting positions, from which r²SCAN relaxed it, with its middle held. A reconstruction may have been missed, and no other thickness was tried."], "structure": {"cell": {"a": 4.33, "c": 20.593}, "sites": [["Ba", "2a", 0, 0, 0], ["Ba", "2b", 0, 0, 0.25], ["Ga", "4f", "1/3", "2/3", 0.1351], ["Ge", "4f", "1/3", "2/3", 0.6165]], "relaxed_in": "r²SCAN", "starting_structure": "a calculated one from the Materials Project", "slab": {"atoms": 36, "thickness_A": 11.3, "surface_cell": {"a": 4.33, "b": 20.59, "gamma": 90.0}}}, "values": {"surface_energy_J_per_m2": 0.8, "work_function_eV": 2.54, "tensile_surface_stress_averaged_over_directions_N_per_m": 0.6, "outer_atoms_move_out_from_slab_middle_A": {"Ba": -0.03}}, "ground_state": {"method": "r²SCAN", "program": "dft", "energy_above_hull_meV_per_atom": 0, "magnetic_order": "none"}, "notes_on_the_results": {"notes": ["Another cut of this face gives 0.78 J/m².", "The remaining notes are on the crystal's structure and ground state.", "An estimate puts this formula's other structure higher. It rests on a stored DFT result in the DFT code's r²SCAN+rVV10, shifted by a fit to the scale of the DFT code's r²SCAN. Only the shift depends on a structure that a learned potential relaxed."]}, "run_times": {"this_property": ["The learned potential PET-OMat, first guess at the structure, which DFT may not use (12 atoms): 8 s on 4 vCPUs (Intel Xeon).", "The learned potential PET-OMat, screening and relaxations of candidate slabs, 3 runs (at most 112 atoms): from 25 s (1 face) to 3.8 min (14 faces) on 16 vCPUs, summing to 5.0 min.", "r²SCAN relaxation in a fixed cell, 5 runs (cell with vacuum): from 17 s (12 atoms, 81 k-points, 5 steps) to 2.2 min (36 atoms, 18 k-points, 7 steps) on 16 vCPUs (AMD EPYC), summing to 6.3 min.", "r²SCAN single point, 7 runs: from 12 s (12 atoms, 676 k-points) to 86 s (36 atoms, 39 k-points, cell with vacuum) on 16 vCPUs (AMD EPYC), summing to 6.8 min.", "r²SCAN single point (12 atoms, 169 k-points, cell with vacuum): 38 s on 4 vCPUs (AMD EPYC).", "r²SCAN single point (24 atoms, 104 k-points, cell with vacuum): 85 s on 16 vCPUs (AMD EPYC).", "Together these used 5.3 vCPU-hours.", "These runs were for 5 cuts of its faces together."]}}